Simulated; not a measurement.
{"guest": "Si", "face": "Rh(100)", "about": "Si in place of Rh, from the face inwards. That bears on whether it gathers at the face of a growing film of Rh, or is buried in it.", "method": "Plane-wave PAW DFT in VASP 6.6.1, with its usual datasets at 450 eV. rev-vdW-DF2 made the structures, from the proposals of the learned potential PET-MAD. RPBE, BEEF-vdW and r²SCAN+rVV10 are single points on those, with all lengths scaled to each one's own lattice. The face is an ideal one, in a small cell with no other defect, and energies are electronic unless they say otherwise. The slab is Rh48, 9.4 Å thick with its lowest 16 atoms held, in a cell of 0.58 nm² by 23 Å. Its k-mesh is 3×3 for structures and 5×5 for energies, which are extrapolated from a Gaussian smearing of 0.2 eV, and have a dipole correction. The slab's runs have no spin, and each state was tested for a magnet from one start in rev-vdW-DF2. Against rev-vdW-DF2's, lengths are +1.2% in RPBE, +1.2% in BEEF-vdW, -0.3% in r²SCAN+rVV10. The guest is counted from solid Si, and the atom that it replaces from solid Rh.", "search": "One Rh atom was replaced in each of 3 of its planes. At each site, PET-MAD relaxed 32 starts up to 1.5 Å off the site, and DFT the lowest one or two that stayed within 2.4 Å of it and left the other atoms on theirs. Any structure in which whole planes of the film had slid was set aside, even if lower, since these values are for the unfaulted film. The guest may be lower between the atoms, on top of the face, or where a neighbour has filled the site, none of which is sought here, and nor is any barrier.", "known_errors": ["Our check against measurements, mostly quoted ones, had only lone atoms in pure metals, with no halogen and only two on a lattice site. It added the interstitials' zero-point energies. For the deepest H's energy against the enthalpy of solution in the bulk, in 14 cases (H), rev-vdW-DF2 was off by a mean 0.11 eV (24% of their mean size), and by 21% in the changes between them, which met our mark. The first figure is 42% in RPBE, 52% in BEEF-vdW and 23% in r²SCAN+rVV10. For the face's state against the deepest, beside the enthalpy of segregation, in 15 cases (C, S, Si and H), rev-vdW-DF2 was off by a mean 0.29 eV (23% of their mean size), and by 56% in the changes between them, which missed our mark. The first figure is 25% in RPBE, 25% in BEEF-vdW and 30% in r²SCAN+rVV10. Those on a lattice site were off by 0.70 eV (50%) and 0.75 eV (79%), against measurements that we had marked beforehand as weak.", "In random samples, the differences between a case's states and tops moved by a mean 0.01 eV (1% of their mean size) and at most 0.10 eV, in 174 cases, with two more k-points each way in rev-vdW-DF2. Lone atoms' formation energies then moved by a mean 0.01 eV (1% of their mean size) and at most 0.14 eV, in 171 cases. The Bader charges' grid wasn't tested.", "Our DFT code, a second code with its own datasets, differed on the energies between states and tops by a mean 0.02 eV (1% of their mean size) and at most 0.14 eV, in 122 cases, and in r²SCAN+rVV10 by a mean 0.02 eV (1% of their mean size) and at most 0.15 eV, in 122 cases. It didn't repeat the formation energies.", "On lattice sites, a larger slab moved those differences in rev-vdW-DF2 by a mean 0.11 eV (13% of their mean size) and at most 0.53 eV, in 18 cases, and the formation energies by a mean 0.09 eV (5% of their mean size) and at most 0.59 eV, in 20 cases.", "Between the atoms, a larger slab moved those differences in rev-vdW-DF2 by a mean 0.08 eV (4% of their mean size) and at most 0.37 eV, in 9 cases, and the formation energies by a mean 0.05 eV (4% of their mean size) and at most 0.20 eV, in 9 cases.", "With three times the starts, on the same potential, 1 of 119 states and 1 of 15 tops were new or over 0.05 eV lower."], "sites": [{"site_under_the_outermost_atoms_Å": 0.0, "the_guest_lies": "in the site", "formation_energy_eV": {"rev-vdW-DF2": -1.78, "RPBE": -1.69, "BEEF-vdW": -1.64, "r²SCAN+rVV10": -1.91, "range": "0.27 eV, 15% of their mean size", "signs": "agree"}, "energy_over_that_at_3.7_Å_eV": {"rev-vdW-DF2": -0.69, "RPBE": -0.57, "BEEF-vdW": -0.55, "r²SCAN+rVV10": -0.72, "range": "0.17 eV, 27% of their mean size", "signs": "agree"}, "in_rev-vdW-DF2": {"move_off_the_site_Å": 0.16, "height_over_the_clean_face's_outermost_atoms_Å": -0.16, "nearest_neighbours_Å": {"Rh": [2.54, 2.54, 2.54, 2.54, 2.65, 2.65, 2.65, 2.65]}, "bader_charge_e": 0.54, "largest_move_of_a_film_atom_Å": 0.05, "it_and_its_neighbours_Å": "Si 0.00 0.00 -0.16; Rh 1.91 0.00 -1.84; Rh 0.00 1.91 -1.84; Rh 0.00 -1.91 -1.84; Rh -1.91 0.00 -1.84; Rh 1.87 -1.87 0.02; Rh 1.87 1.87 0.02; Rh -1.87 -1.87 0.02; Rh -1.87 1.87 0.02"}}, {"site_under_the_outermost_atoms_Å": 1.8, "the_guest_lies": "in the site", "formation_energy_eV": {"rev-vdW-DF2": -1.4, "RPBE": -1.45, "BEEF-vdW": -1.44, "r²SCAN+rVV10": -1.56, "range": "0.16 eV, 11% of their mean size", "signs": "agree"}, "energy_over_that_at_3.7_Å_eV": {"rev-vdW-DF2": -0.31, "RPBE": -0.33, "BEEF-vdW": -0.34, "r²SCAN+rVV10": -0.37, "range": "0.06 eV, 18% of their mean size", "signs": "agree"}, "in_rev-vdW-DF2": {"move_off_the_site_Å": 0.02, "height_over_the_clean_face's_outermost_atoms_Å": -1.81, "nearest_neighbours_Å": {"Rh": [2.56, 2.56, 2.56, 2.56, 2.69, 2.69, 2.69, 2.69, 2.69, 2.69, 2.69, 2.69]}, "bader_charge_e": 0.81, "largest_move_of_a_film_atom_Å": 0.07, "it_and_its_neighbours_Å": "Si 0.00 0.00 -1.81; Rh 1.86 0.00 -0.05; Rh 0.00 1.86 -0.05; Rh -1.86 0.00 -0.05; Rh 0.00 -1.86 -0.05; Rh 0.00 1.89 -3.72; Rh 1.89 0.00 -3.72; Rh 0.00 -1.89 -3.72; Rh -1.89 0.00 -3.72; Rh -1.90 1.90 -1.85; Rh 1.90 1.90 -1.85; Rh -1.90 -1.90 -1.85; Rh 1.90 -1.90 -1.85"}}, {"site_under_the_outermost_atoms_Å": 3.7, "the_guest_lies": "in the site", "formation_energy_eV": {"rev-vdW-DF2": -1.09, "RPBE": -1.12, "BEEF-vdW": -1.1, "r²SCAN+rVV10": -1.19, "range": "0.10 eV, 9% of their mean size", "signs": "agree"}, "in_rev-vdW-DF2": {"move_off_the_site_Å": 0.02, "height_over_the_clean_face's_outermost_atoms_Å": -3.76, "nearest_neighbours_Å": {"Rh": [2.67, 2.67, 2.67, 2.67, 2.67, 2.67, 2.67, 2.67, 2.69, 2.69, 2.69, 2.69]}, "bader_charge_e": 0.63, "largest_move_of_a_film_atom_Å": 0.04, "it_and_its_neighbours_Å": "Si 0.00 0.00 -3.76; Rh 1.89 0.00 -5.64; Rh 0.00 1.89 -5.64; Rh -1.89 0.00 -5.64; Rh 0.00 -1.89 -5.64; Rh 1.87 0.00 -1.85; Rh 0.00 1.87 -1.85; Rh -1.88 0.00 -1.86; Rh 0.00 -1.88 -1.85; Rh 1.90 1.90 -3.74; Rh -1.90 1.90 -3.74; Rh 1.90 -1.91 -3.74; Rh -1.90 -1.90 -3.74"}}], "run_times": ["rev-vdW-DF2 single points on a crystal at several volumes in VASP, 2 runs (1 to 2 atoms): 361 to 395 s each on 16 vCPUs (AMD EPYC).", "RPBE single points on a crystal at several volumes in VASP, 2 runs (1 to 2 atoms): 23 to 28 s each on 16 vCPUs (AMD EPYC, Intel Xeon).", "BEEF-vdW single points on a crystal at several volumes in VASP, 2 runs (1 to 2 atoms): 242 to 395 s each on 16 vCPUs (AMD EPYC, Intel Xeon).", "r²SCAN+rVV10 single points on a crystal at several volumes in VASP, 2 runs (1 to 2 atoms): 82 to 367 s each on 16 vCPUs (AMD EPYC).", "a search with the learned potential PET-MAD, 4 runs (48 atoms): 33 to 43 s each on 16 vCPUs (AMD EPYC, Intel Xeon).", "rev-vdW-DF2 relaxation of a slab in VASP, with the learned potential PET-MAD choosing the steps, 5 runs (48 atoms): 665 to 966 s each on 16 vCPUs (AMD EPYC, Intel Xeon).", "rev-vdW-DF2 single point on a slab in VASP, with Bader's charges by critic2, 4 runs (48 atoms): 699 to 1,161 s each on 16 vCPUs (AMD EPYC).", "RPBE, BEEF-vdW and r²SCAN+rVV10 single points on a slab in VASP, 4 runs (48 atoms): 3,825 to 4,822 s each on 16 vCPUs (AMD EPYC, Intel Xeon).", "rev-vdW-DF2 test for spin in VASP, 4 runs (48 atoms): 1,445 to 4,755 s each on 16 vCPUs (AMD EPYC, Intel Xeon)."]}